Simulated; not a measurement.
{"formula": "KCaVO4", "space_group": "Cmcm", "property": "effective masses", "method": {"name": "r²SCAN without spin–orbit coupling or phonons, as the bare bands' conductivity masses, averaged over each edge's carriers at 300 K", "program": "The DFT code and BoltzTraP2 26.3.1", "known_error": "In our tests against HSE06 with spin–orbit coupling, r²SCAN's mean masses were 8% off for the electrons of 12 semiconductors and 13% off for the holes of nine, which were mostly too light."}, "notes": ["A carrier's mass is the harmonic mean over directions.", "The distance to the next band is the least at one k-point, among the states within 0.1 eV of the edge.", "The remaining notes are on the crystal's structure and ground state.", "In a chromate or an alkali metal's vanadate, the gap in r²SCAN can be too wide, as four were by 15 to 23% in our tests."], "structure": {"cell": {"a": 5.821, "b": 9.639, "c": 7.544}, "sites": [["K", "4c", 0, 0.3162, 0.25], ["Ca", "4a", 0, 0, 0], ["V", "4c", 0, 0.6605, 0.25], ["O", "8f", 0, 0.2328, 0.5731], ["O", "8g", 0.2442, 0.5554, 0.25]], "relaxed_in": "r²SCAN", "starting_structure": "a calculated one from the Open Quantum Materials Database"}, "values": {"electron_mass_mₑ": 2.0, "electron_masses_by_direction_mₑ": {"along a": 1.4, "along b": 1.7, "along c": 4.7}, "electron_density_of_states_mass_mₑ": 2.1, "effective_density_of_conduction_states_at_300_K_per_cm3": 7.5e+19, "conduction_bottom_at": "Γ", "distance_to_the_next_conduction_band_eV": 0.06, "hole_mass_mₑ": 2.3, "hole_masses_by_direction_mₑ": {"along a": 1.2, "along b": 2.9, "along c": 10}, "hole_density_of_states_mass_mₑ": 5.2, "effective_density_of_valence_states_at_300_K_per_cm3": 3e+20, "valence_top_at": "Γ", "distance_to_the_next_valence_band_eV": 0.0}, "ground_state": {"method": "r²SCAN", "program": "dft", "energy_above_hull_meV_per_atom": 0, "magnetic_order": "none"}, "run_times": {"this_property": ["r²SCAN single point with band energies (14 atoms, 48 k-points, bands at 52 k-points): 15 s on 4 vCPUs (AMD EPYC).", "r²SCAN single point with band energies, 4 runs (14 atoms, 48 k-points): from 9 s (bands at 255 k-points) to 16 s (bands at 320 k-points) on 16 vCPUs (AMD EPYC), summing to 44 s.", "BoltzTraP2, band interpolation and Boltzmann transport (14 atoms, 10 bands, 550 irreducible k-points): 7 s on 4 vCPUs (AMD EPYC).", "Together these used 13 vCPU-minutes."]}}